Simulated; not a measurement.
{"formula": "Ba2NiSi3", "space_group": "Fmmm", "property": "electric field gradients and quadrupole couplings", "method": {"name": "r²SCAN", "program": "our DFT code", "known_error": "In our tests on 74 crystals, 83 quadrupole couplings of various elements lay typically 10% from the measured ones, and within 25% four times in five, though small ones can be far off."}, "notes": ["The gradients are for atoms at rest. Vzz is the tensor's principal value of largest size. A coupling is the size of eQVzz/h, for the isotope's tabulated quadrupole moment Q (Stone, IAEA, INDC(NDS)-0833, 2021). A site's number counts its element's sites in the structure's order.", "The gradient at Ni is less sure than the known error says. In our repeats of gradients over 0.3 × 10²¹ V/m² that passed our other checks, our DFT code's and VASP's sizes differed by over a quarter at 17 of 48 sites of Ni and 12 of 44 of Ir, against 4% of all others."], "caution": "Some of these results are doubtful; see the notes after them.", "structure": {"cell": {"a": 8.231, "b": 10.093, "c": 14.258}, "sites": [["Ba", "8f", 0.25, 0.25, 0.25], ["Ba", "8h", 0, 0.2487, 0], ["Ni", "8i", 0, 0, 0.333], ["Si", "8i", 0, 0, 0.1712], ["Si", "16n", 0.2424, 0, 0.4144]], "relaxed_in": "r²SCAN", "starting_structure": "a calculated one from the Alexandria database"}, "values": {"sites": {"Ba1": {"Vzz_1e21_V_per_m2": -12.5, "asymmetry": 0.07, "Vzz_axis": "along b", "isotope": "137Ba", "quadrupole_coupling_size_MHz": 71.1, "highest_NQR_line_MHz": 35.6}, "Ba2": {"Vzz_1e21_V_per_m2": -10.4, "asymmetry": 0.24, "Vzz_axis": "along b", "isotope": "137Ba", "quadrupole_coupling_size_MHz": 59.3, "highest_NQR_line_MHz": 29.9}, "Ni": {"Vzz_1e21_V_per_m2": 4.76, "asymmetry": 0.12, "isotope": "61Ni", "quadrupole_coupling_size_MHz": 18.7, "highest_NQR_line_MHz": 9.35}, "Si1": {"Vzz_1e21_V_per_m2": -2.11, "asymmetry": 0.79}, "Si2": {"Vzz_1e21_V_per_m2": -2.05, "asymmetry": 0.87}}}, "ground_state": {"method": "r²SCAN", "program": "our DFT code", "energy_above_hull_meV_per_atom": 71, "magnetic_order": "none"}, "notes_on_the_results": {"notes": ["At Ni, Si1 and Si2, a coarser mesh of k-points may change the gradient by up to a quarter, or by 0.04 × 10²¹ V/m² where it is small.", "Where the asymmetry is near 1, Vzz's sign and axis say little.", "The remaining notes are on the crystal's structure and ground state.", "Another structure of this formula, a measured one (COD 4116209) in space group P-62m, lies 69 meV per atom below the crystal."]}, "run_times": {"this_property": ["Our DFT code, r²SCAN single point with electric field gradients (12 atoms, 720 k-points): 40 s on 16 vCPUs (Intel Xeon).", "Our DFT code, r²SCAN single point with electric field gradients (12 atoms, 288 k-points): 37 s on 4 vCPUs (Intel Xeon).", "Together these used 13 vCPU-minutes."]}}